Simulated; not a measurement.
{"formula": "La3SbS2", "space_group": "Immm", "property": "electric field gradients and quadrupole couplings", "method": {"name": "r²SCAN+rVV10", "program": "dft", "known_error": "In our tests on 74 crystals, 83 quadrupole couplings of various elements lay typically 10% from the measured ones, and within 25% four times in five, though small ones can be far off."}, "notes": ["The gradients are for atoms at rest. Vzz is the tensor's principal value of largest size. A coupling is the size of eQVzz/h, for the isotope's tabulated quadrupole moment Q (Stone, IAEA, INDC(NDS)-0833, 2021). A site's number counts its element's sites in the structure's order.", "Spin–orbit coupling is left out, which can move the gradients at and beside Sb. In our tests it moved some heavy elements' by next to nothing, and Bi's in Bi₂Se₃ by over half."], "caution": "Some of these results are doubtful; see the notes after them.", "values": {"sites": {"La1": {"Vzz_1e21_V_per_m2": -8.36, "asymmetry": 0.12, "isotope": "139La", "quadrupole_coupling_size_MHz": 41.6, "highest_NQR_line_MHz": 8.91}, "La2": {"Vzz_1e21_V_per_m2": 7.4, "asymmetry": 0.25, "isotope": "139La", "quadrupole_coupling_size_MHz": 36.9, "highest_NQR_line_MHz": 7.85}, "Sb": {"Vzz_1e21_V_per_m2": 1.31, "asymmetry": 0.28, "Vzz_axis": "along c", "isotope": "121Sb", "quadrupole_coupling_size_MHz": 17.2, "highest_NQR_line_MHz": 5.07}, "S": {"Vzz_1e21_V_per_m2": 1.08, "asymmetry": 0.51, "isotope": "33S", "quadrupole_coupling_size_MHz": 1.81, "highest_NQR_line_MHz": 0.943}}}, "structure": {"cell": {"a": 4.31, "b": 6.15, "c": 12.871}, "sites": [["La", "2a", 0, 0, 0], ["La", "4i", 0, 0, 0.3202], ["Sb", "2d", 0.5, 0, 0.5], ["S", "4j", 0.5, 0, 0.1633]], "relaxed_in": "r²SCAN+rVV10", "starting_structure": "a calculated one from the Alexandria database"}, "ground_state": {"method": "r²SCAN+rVV10", "program": "dft", "energy_above_hull_meV_per_atom": 57, "magnetic_order": "none"}, "notes_on_the_results": {"notes": ["At Sb, a coarser mesh of k-points changes the gradient by 13%.", "By Löwdin's projections, Sb's p orbital along the axis of Vzz holds 1.28 electrons, and the two across it 1.28 each on average. These counts move charge from anions to cations, so they compare only between sites with like neighbours, and to about 0.03 electron. In our tests an imbalance of under 0.2 electron followed the gradient poorly.", "At La1, La2 and S, a coarser mesh of k-points may change the gradient by up to a quarter, or by 0.04 × 10²¹ V/m² where it is small."]}, "run_times": {"this_property": ["r²SCAN+rVV10 single point with electric field gradients, 2 runs (6 atoms): 11 s (1,125 k-points) and 19 s (2,560 k-points) on 16 vCPUs (AMD EPYC).", "r²SCAN+rVV10 single point (6 atoms, 540 k-points): 22 s on 4 vCPUs (AMD EPYC).", "Together these used 9.5 vCPU-minutes."]}}